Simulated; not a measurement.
{"formula": "YTaRu2", "space_group": "Fm-3m", "property": "plasma frequency and Fermi velocity", "method": {"name": "r²SCAN", "program": "The DFT code and BoltzTraP2 26.3.1", "known_error": "In our tests on 28 metals, its plasma frequencies missed the measured ones by 13% in the median and were mostly too high, most of all in the magnets Fe and FeSn, at 1.7 and 2.6 times the measured."}, "notes": ["BoltzTraP2 interpolated the bands from 4495 irreducible k-points. The sums over the Fermi surface are at 300 K, without spin–orbit coupling. The plasma frequency is Drude's, unscreened. All electrons are taken to have one mean free path λ, which isn't calculated. Correlations that make electrons heavier are left out."], "values": {"plasma_frequency_eV": 2.62, "rms_fermi_velocity_1e5_m_per_s": 5.6, "resistivity_times_mean_free_path_1e-16_ohm_m2": 42.0}, "structure": {"cell": {"a": 6.511}, "sites": [["Y", "4a", 0, 0, 0], ["Ta", "4b", 0.5, 0.5, 0.5], ["Ru", "8c", 0.25, 0.25, 0.25]], "relaxed_in": "r²SCAN", "starting_structure": "a calculated one from the Materials Project"}, "ground_state": {"method": "r²SCAN", "program": "dft", "energy_above_hull_meV_per_atom": 87, "magnetic_order": "none"}, "notes_on_the_results": {"notes": ["On their own k-mesh, these sums have 0.14 states per eV and atom at the Fermi level.", "The remaining notes are on the crystal's structure and ground state.", "The crystal lies 87 meV per atom above another structure of this formula, one from OQMD in space group P4/mmm."]}, "run_times": {"this_property": ["r²SCAN single point with band energies, 9 runs (4 atoms, 9×9×9 k-mesh): from 6 s (bands at 45 k-points) to 12 s (bands at 320 k-points) on 4 vCPUs (AMD EPYC), summing to 81 s.", "r²SCAN single point with band energies, 3 runs (4 atoms, 9×9×9 k-mesh): from 11 s (bands at 1,661 k-points) to 13 s (bands at 2,247 k-points) on 16 vCPUs (AMD EPYC), summing to 35 s.", "BoltzTraP2, band interpolation and Boltzmann transport, 5 runs (4 atoms, 4 bands): from 8 s (45 irreducible k-points) to 39 s (1,661 irreducible k-points) on 4 vCPUs (Intel Xeon), summing to 80 s.", "BoltzTraP2, band interpolation and Boltzmann transport (4 atoms, 4 bands, 4,495 irreducible k-points): 3.6 min on 32 vCPUs (Intel Xeon).", "Together these used 2.3 vCPU-hours."]}}